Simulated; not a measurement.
{"material": "Al0.75Sc0.25N with Hf on 2.08% of the cation sites and C on 2.08% of the anion sites, stress-free", "wanted": "its permittivity, stiffness and piezoelectric constants", "series": ["Wurtzites with 1 Hf on cation sites and 1 C on anion sites, in a cell of 48 formula units, stress-free: the host changes", "Al0.75Sc0.25N with 1 X on cation sites and 1 C on anion sites, in a cell of 48 formula units, stress-free: the element X changes", "Al0.75Sc0.25N with n Hf on cation sites and n C on anion sites, in a cell of 48 formula units, stress-free: the number n changes"], "method": "Plane-wave PAW DFT in our DFT code, at 0 K, in a neutral periodic cell of 48 formula units, Al35Sc12HfCN47, with a smooth cutoff centred at 570 eV (510 in HSE06). Structures were searched with the learned potential PET-MAD, and relaxed on the forces of r²SCAN+rVV10. The cations are in one fixed quasi-random arrangement. Vacancies and guest anions are on the lowest sites that a search of the stress-free phase found. The cell's a and c are relaxed, and it keeps its hexagonal shape. Values in r²SCAN, PBEsol, LDA and HSE06 are each relaxed again in that functional, on its own lattice. Gaps are between the last filled and the first empty level on four k-points that include Γ, after a search for lower electronic states. Optical permittivities and Born charges are by perturbation theory, on k-points that our DFT code refines. The ions' harmonic response, the stiffness and the Berry phases are by finite differences on the k-point (¼, ¼, ¼), and in HSE06 on those four points.", "definitions": "Permittivities are relative and at fixed strain, stiffnesses are at fixed field, and piezoelectric constants are the proper ones. All are those of one domain, with no part from moving walls, hopping defects or a change of phase. Axis 3 is c, from a cation to the anion that it bonds along c, and the tensors are averaged about it. d33f = e33/C33 and e31f = e31 − e33·C13/C33 are a clamped film's, kt² = e33²/(e33² + ε₀·ε33·C33), and the sound speed is the longitudinal one at open circuit. The effective polar frequency is that at which one vibration with all the Born charges' strength would give the ions' part of the permittivity. The shifts are means along axis 3, for a field or a strain along it, and linearity is tested only there. Coordinations are Hoppe's effective ones.", "known_errors": ["Mean errors of r²SCAN+rVV10 against measurements at room temperature, with marks that were set beforehand: undoped wurtzites' stiffness, 5% on 15 values (mark 10%); undoped wurtzites' piezoelectric constants, 17% on 6 values (mark 20%); undoped wurtzites' static permittivity, 8% on 5 values (mark 15%); AlScN's stiffness, 5% on 14 values (mark 10%) and 8% on 6 changes with doping (mark 50%); AlScN's piezoelectric constants e, 10% on 11 values (mark 20%) and 22% on 2 changes with doping (mark 50%); AlScN's piezoelectric constants d, 13% on 7 values (mark 30%); d33 in wurtzite alloys other than AlScN, 57% on 4 values (mark 30%), which misses; their gain in d33, 37% on 6 changes with doping (mark 50%); AlN alloys' coupling, 36% on 7 values (mark 30%) and 65% on 2 changes with doping (mark 50%), which misses; AlN alloys' sound speed, 6% on 5 values (mark 7%) and 20% on 3 changes with doping (mark 50%); AlN alloys' static permittivity, 19% on 8 values (mark 20%); wurtzites' optical permittivity, 12% on 11 values (mark 10%) and 37% on 5 changes with doping (mark 50%), which misses.", "For AlN and its alloys alone, the sizes were off by these amounts: static permittivity −35 to +15% (9 values); constants e −13 to +24% (14 values); constants d −22 to +28% (9 values); coupling −4 to +94% (7 values); stiffness −16 to +14% (19 values); optical permittivity −6 to −3% (3 values).", "Most alloys' measured values are films' or resonators', and laboratories differ by up to about half, so that error may not all be the method's. Strained films, GaN's piezoelectric constants and hosts other than AlN, GaN and ZnO weren't checked against measurements.", "Against denser k-meshes, in three alloys, the semilocal permittivities, stiffnesses and e33 moved by 0.2% at most, and the shears' e by under 2%.", "In 8 polar cells VASP, along our DFT code's patterns of shifts, differed on average by 12.6% in the ions' part of ε33, 1.2% in e33 and 0.3% in C33.", "In 12 nitride alloys, the standard deviation between two or three quasi-random arrangements was 0 to 8% in e33, 1 to 12% in d33f and 0 to 5% in ε33."], "phases": {"wurtzite": {"static_permittivity_33": {"r²SCAN+rVV10": 12.8, "r²SCAN": 12.79, "PBEsol": 13.74, "LDA": 13.53, "HSE06": 12.7}, "static_permittivity_11": {"r²SCAN+rVV10": 9.19, "r²SCAN": 9.22, "PBEsol": 9.74, "LDA": 9.55, "HSE06": 9.03}, "optical_permittivity_33": {"r²SCAN+rVV10": 5.18, "r²SCAN": 5.16, "PBEsol": 5.68, "LDA": 5.62, "HSE06": 4.96}, "optical_permittivity_11": {"r²SCAN+rVV10": 4.9, "r²SCAN": 4.88, "PBEsol": 5.33, "LDA": 5.27, "HSE06": 4.69}, "e33_C_per_m2": {"r²SCAN+rVV10": 2.42, "r²SCAN": 2.34, "PBEsol": 2.57, "LDA": 2.71, "HSE06": 2.44}, "e31_C_per_m2": {"r²SCAN+rVV10": -0.74, "r²SCAN": -0.71, "PBEsol": -0.77, "LDA": -0.81, "HSE06": -0.73}, "e15_C_per_m2": {"r²SCAN+rVV10": -0.25, "r²SCAN": -0.24, "PBEsol": -0.26, "LDA": -0.28, "HSE06": -0.25}, "d33_pm_per_V": {"r²SCAN+rVV10": 17.2, "r²SCAN": 16.1, "PBEsol": 21.9, "LDA": 23.1, "HSE06": 17.6}, "d31_pm_per_V": {"r²SCAN+rVV10": -6.2, "r²SCAN": -5.8, "PBEsol": -7.9, "LDA": -8.3, "HSE06": -6.3}, "d15_pm_per_V": {"r²SCAN+rVV10": -2.4, "r²SCAN": -2.3, "PBEsol": -2.7, "LDA": -2.7, "HSE06": -2.3}, "d33f_pm_per_V": {"r²SCAN+rVV10": 10.31, "r²SCAN": 9.85, "PBEsol": 12.25, "LDA": 12.57, "HSE06": 10.52}, "e31f_C_per_m2": {"r²SCAN+rVV10": -2.09, "r²SCAN": -1.96, "PBEsol": -2.35, "LDA": -2.53, "HSE06": -2.1}, "thickness_coupling_kt2_percent": {"r²SCAN+rVV10": 18.1, "r²SCAN": 16.9, "PBEsol": 20.6, "LDA": 22.1, "HSE06": 18.6}, "C33_GPa": {"r²SCAN+rVV10": 235, "r²SCAN": 237, "PBEsol": 210, "LDA": 215, "HSE06": 232}, "C11_GPa": {"r²SCAN+rVV10": 328, "r²SCAN": 327, "PBEsol": 309, "LDA": 323, "HSE06": 330}, "C12_GPa": {"r²SCAN+rVV10": 151, "r²SCAN": 147, "PBEsol": 148, "LDA": 157, "HSE06": 150}, "C13_GPa": {"r²SCAN+rVV10": 130, "r²SCAN": 127, "PBEsol": 129, "LDA": 137, "HSE06": 130}, "C44_GPa": {"r²SCAN+rVV10": 106, "r²SCAN": 106, "PBEsol": 99, "LDA": 103, "HSE06": 108}, "sound_speed_along_c_km_per_s": {"r²SCAN+rVV10": 8.97, "r²SCAN": 8.97, "PBEsol": 8.62, "LDA": 8.71, "HSE06": 8.95}, "gap_eV": {"r²SCAN+rVV10": 3.13, "r²SCAN": 3.15, "PBEsol": 2.73, "LDA": 2.68, "HSE06": 3.95}, "lattice_constants_A": {"r²SCAN+rVV10": [3.237, 4.991], "r²SCAN": [3.24, 5.005], "PBEsol": [3.244, 4.978], "LDA": [3.22, 4.929], "HSE06": [3.239, 4.988]}, "what_explains_them_in_r²SCAN+rVV10": {"c_over_a": 1.542, "mean_u": 0.3932, "least_and_most_buckling_of_a_column_A": [0.33, 0.62], "volume_per_cation_site_A3": 22.65, "density_g_per_cm3": 3.563, "by_element": {"Al": {"coordination": 4.0, "bond_A": 1.906, "bader_charge_e": 2.49, "born_charge_11_33_e": [2.62, 2.76], "shift_against_N_pm_per_MV_per_cm": 0.26, "shift_against_N_pm_per_percent_of_strain": 1.03}, "Sc": {"coordination": 4.0, "bond_A": 2.076, "bader_charge_e": 1.89, "born_charge_11_33_e": [3.01, 3.29], "shift_against_N_pm_per_MV_per_cm": 0.47, "shift_against_N_pm_per_percent_of_strain": 2.37}, "Hf": {"coordination": 4.0, "bond_A": 2.051, "bader_charge_e": 2.2, "born_charge_11_33_e": [3.02, 3.55], "shift_against_N_pm_per_MV_per_cm": 0.21, "shift_against_N_pm_per_percent_of_strain": 0.98}, "N": {"coordination": 3.8, "bond_A": 1.936, "bader_charge_e": -2.33, "born_charge_11_33_e": [-2.73, -2.89]}, "C": {"coordination": 3.9, "bond_A": 1.984, "bader_charge_e": -2.75, "born_charge_11_33_e": [-2.45, -3.72], "shift_against_N_pm_per_MV_per_cm": -0.11, "shift_against_N_pm_per_percent_of_strain": -0.88}}, "largest_shear_stress_that_the_held_shape_leaves_GPa": 0.5, "vacancies'_and_guest_anions'_sites": [{"what": "C", "bonded_sites": ["Al", "Al", "Al", "Hf"], "nearest_dopant_A": 1.9}], "effective_polar_frequency_11_33_per_cm": [625, 501], "ions'_part_of_the_permittivity_33": {"linear": 7.61, "between fields of ±1 MV/cm": 7.6}, "with_the_ions_clamped": {"e33_C_per_m2": -0.5, "C33_GPa": 380}, "ions'_part_of_e33_C_per_m2": {"linear": 2.92, "between strains of ±0.5%": 2.93}}}}, "changes": {"from": "AlN with Sc on 25% of the cation sites, stress-free", "the wurtzite phase's static permittivity along c": {"r²SCAN+rVV10": 0.83, "r²SCAN": 0.81, "PBEsol": 0.94, "LDA": 0.95, "HSE06": 0.84, "methods_agree_on_the_sign": "yes"}, "the wurtzite phase's e33, in C/m²": {"r²SCAN+rVV10": 0.17, "r²SCAN": 0.17, "PBEsol": 0.21, "LDA": 0.22, "HSE06": 0.17, "methods_agree_on_the_sign": "yes"}, "the wurtzite phase's d33 with its plane clamped, in pm/V": {"r²SCAN+rVV10": 1.25, "r²SCAN": 1.19, "PBEsol": 1.7, "LDA": 1.73, "HSE06": 1.32, "methods_agree_on_the_sign": "yes"}, "the wurtzite phase's thickness coupling kt², in %": {"r²SCAN+rVV10": 2.0, "r²SCAN": 1.9, "PBEsol": 2.6, "LDA": 2.6, "HSE06": 2.0, "methods_agree_on_the_sign": "yes"}, "the wurtzite phase's C33, in GPa": {"r²SCAN+rVV10": -13, "r²SCAN": -14, "PBEsol": -14, "LDA": -15, "HSE06": -14, "methods_agree_on_the_sign": "yes"}}, "r²SCAN+rVV10_structure_of_the_wurtzite_phase": {"cell_A": [[9.712, 0.0, 0.0], [0.0, 11.215, 0.0], [0.0, 0.0, 9.981]], "fractional_positions": {"Al": "0.9984 0.0052 0.0018; 0.1615 0.2506 0.0024; 0.9987 0.1630 0.2525; 0.1629 0.4065 0.2499; 0.9934 0.0013 0.5029; 0.1535 0.2509 0.5023; 0.9943 0.1683 0.7529; 0.1581 0.4136 0.7536; 0.9990 0.4947 0.9926; 0.1593 0.9239 0.2580; 0.9943 0.4937 0.5078; 0.1590 0.7550 0.5110; 0.9906 0.6630 0.7439; 0.1593 0.9229 0.7486; 0.3312 0.1732 0.2632; 0.5031 0.4105 0.2592; 0.5093 0.2493 0.5003; 0.3327 0.4955 0.0072; 0.5029 0.7482 0.9968; 0.5075 0.9219 0.2586; 0.5114 0.7523 0.5069; 0.5051 0.9135 0.7473; 0.8358 0.2475 0.0006; 0.6686 0.1619 0.2587; 0.6739 0.9989 0.5061; 0.8335 0.2478 0.5053; 0.6754 0.1646 0.7483; 0.8356 0.4146 0.7542; 0.6661 0.5017 0.9984; 0.8349 0.7507 0.9938; 0.8344 0.9239 0.2555; 0.6769 0.5021 0.5061; 0.8325 0.7518 0.5061; 0.6763 0.6702 0.7544; 0.8399 0.9164 0.7496", "Sc": "0.1597 0.7530 0.9776; 0.3316 0.0009 0.0062; 0.5033 0.2541 0.0017; 0.3344 0.9958 0.4851; 0.3287 0.1658 0.7359; 0.5045 0.4185 0.7390; 0.3348 0.6740 0.2448; 0.3243 0.4969 0.4848; 0.3357 0.6670 0.7398; 0.6728 0.9957 0.9927; 0.8332 0.4092 0.2455; 0.6657 0.6709 0.2442", "Hf": "0.0021 0.6689 0.2463", "N": "0.9991 0.0028 0.1941; 0.1639 0.2443 0.1952; 0.9952 0.1635 0.4432; 0.1444 0.4062 0.4371; 0.9972 0.0058 0.6925; 0.1461 0.2552 0.6909; 0.9984 0.1690 0.9447; 0.1665 0.4149 0.9460; 0.0126 0.4945 0.1816; 0.1655 0.7689 0.1883; 0.1476 0.9141 0.4461; 0.9975 0.4963 0.7011; 0.1508 0.7574 0.7092; 0.9835 0.6548 0.9395; 0.1550 0.9313 0.9365; 0.3335 0.0050 0.2271; 0.5018 0.2458 0.2134; 0.3304 0.1837 0.4567; 0.5172 0.4139 0.4523; 0.3338 0.9837 0.6955; 0.5161 0.2413 0.6903; 0.3230 0.1747 0.9449; 0.4996 0.4293 0.9466; 0.3326 0.4846 0.2072; 0.5004 0.7689 0.1854; 0.3355 0.6857 0.4624; 0.5212 0.9111 0.4464; 0.3160 0.4905 0.6894; 0.5196 0.7526 0.6951; 0.3428 0.6580 0.9569; 0.4984 0.9053 0.9351; 0.6681 0.0020 0.2029; 0.8324 0.2330 0.1910; 0.6712 0.1627 0.4493; 0.8318 0.4111 0.4540; 0.6726 0.9988 0.6999; 0.8340 0.2505 0.6956; 0.6792 0.1710 0.9362; 0.8314 0.4130 0.9496; 0.6544 0.4939 0.1880; 0.8365 0.7665 0.1846; 0.6689 0.6654 0.4518; 0.8334 0.9173 0.4468; 0.6853 0.5095 0.6967; 0.8333 0.7544 0.6975; 0.6699 0.6676 0.9493; 0.8510 0.9104 0.9383", "C": "0.9990 0.6622 0.4544"}}, "run_times": ["one phase's search with PET-MAD, and its r²SCAN+rVV10 relaxations in our DFT code, 2 runs (96 atoms): 706 to 1,136 s each on 8 vCPUs (Intel Xeon).", "r²SCAN+rVV10 relaxations and responses to fields and strains, for 1 phase, in our DFT code (96 atoms): 1,034 s on 16 vCPUs (Intel Xeon).", "the phases relaxed again in r²SCAN, in our DFT code, with steps from PET-MAD (96 atoms): 68 s on 8 vCPUs (Intel Xeon).", "r²SCAN relaxations and responses to fields and strains, for 1 phase, in our DFT code (96 atoms): 980 s on 16 vCPUs (Intel Xeon).", "the phases relaxed again in PBEsol, in our DFT code, with steps from PET-MAD (96 atoms): 37 s on 8 vCPUs (AMD EPYC).", "PBEsol relaxations and responses to fields and strains, for 1 phase, in our DFT code (96 atoms): 575 s on 16 vCPUs (Intel Xeon).", "the phases relaxed again in LDA, in our DFT code, with steps from PET-MAD (96 atoms): 47 s on 8 vCPUs (Intel Xeon).", "LDA relaxations and responses to fields and strains, for 1 phase, in our DFT code (96 atoms): 390 s on 16 vCPUs (Intel Xeon).", "HSE06 relaxations and responses to fields and strains, for 1 phase, in our DFT code (96 atoms): 5,343 s on 16 vCPUs (Intel Xeon)."]}